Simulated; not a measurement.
{"formula": "InF3", "space_group": "Pm-3m", "property": "Bader charges", "method": {"name": "r²SCAN, with Bader's analysis of the density", "program": "our DFT code", "known_error": "In our tests on over 100 crystals, our DFT code's and VASP's mean charges of an element differed by 0.01 e in the median, and by about 0.3 e at most, in perchlorates, where our DFT code's match a calculation with all the electrons."}, "notes": ["A Bader charge is not an oxidation state: in a salt it's usually smaller, and in an alloy it also counts how the atoms share the space.", "Our own script averages the atoms' charges, and gives any maximum of the density on a bond between two like atoms of a non-metal or metalloid to those atoms.", "The remaining notes are on the crystal's structure and ground state.", "The gap of a halide in r²SCAN is typically 25 to 35% too narrow, by our tests."], "structure": {"cell": {"a": 4.136}, "sites": [["In", "1a", 0, 0, 0], ["F", "3d", 0.5, 0, 0]], "relaxed_in": "r²SCAN", "starting_structure": "a calculated one from the Open Quantum Materials Database"}, "values": {"mean_charges_e": {"In": 2.27, "F": -0.76}, "mean_basin_volumes_Å3": {"In": 11.0, "F": 16.9}}, "ground_state": {"method": "r²SCAN", "program": "our DFT code", "energy_above_hull_meV_per_atom": 18, "magnetic_order": "none"}, "notes_on_the_results": {"notes": ["The basins leave out 13% of the cell, where the density is under 0.001 electrons per bohr³.", "The remaining notes are on the crystal's structure and ground state.", "The crystal's relaxation began in space group R-3m with 4 atoms in the primitive cell, and ended within 0.03 Å of the higher symmetry of space group Pm-3m.", "The crystal lies 18 meV per atom above another structure of this formula, a measured one (COD 1535574) in space group R-3c."]}, "run_times": {"this_property": ["Our DFT code, r²SCAN single point with Bader charges (4 atoms, 9×9×9 k-mesh): 3 s on 4 vCPUs (AMD EPYC)."]}}